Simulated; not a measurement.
{"formula": "Sc3Ni4Si4", "space_group": "Immm", "property": "plasma frequency and Fermi velocity", "method": {"name": "r²SCAN", "program": "The DFT code and BoltzTraP2 26.3.1", "known_error": "In our tests on 28 metals, its plasma frequencies missed the measured ones by 13% in the median and were mostly too high, most of all in the magnets Fe and FeSn, at 1.7 and 2.6 times the measured."}, "notes": ["BoltzTraP2 interpolated the bands from 605 irreducible k-points. The sums over the Fermi surface are at 300 K, without spin–orbit coupling. The plasma frequency is Drude's, unscreened. All electrons are taken to have one mean free path λ, which isn't calculated. Correlations that make electrons heavier are left out.", "These are the figures of the magnetic order that is given, and can change much with that order.", "The remaining notes are on the crystal's structure and ground state.", "A crystal with this formula and space group has been made, but this one began from another, predicted structure, and needn't have the same arrangement of atoms."], "caution": "The crystal's structure or ground state is in some doubt; see the notes after the results.", "values": {"plasma_frequency_eV": 3.94, "rms_fermi_velocity_1e5_m_per_s": 4.18, "resistivity_times_mean_free_path_1e-16_ohm_m2": 14.0, "lowest_plasma_frequency_eV": 2.72, "highest_plasma_frequency_eV": 5.27, "resistivity_times_mean_free_path_along_best_axis_1e-16_ohm_m2": 7.85, "resistivity_times_mean_free_path_along_worst_axis_1e-16_ohm_m2": 32.7, "spin_polarisation_of_current_percent": 18}, "structure": {"cell": {"a": 3.436, "b": 3.916, "c": 23.673}, "sites": [["Sc", "2a", 0, 0, 0], ["Sc", "4j", 0.5, 0, 0.3539], ["Ni", "4i", 0, 0, 0.2535], ["Ni", "4j", 0.5, 0, 0.0958], ["Si", "4i", 0, 0, 0.4496], ["Si", "4j", 0.5, 0, 0.1912]], "relaxed_in": "r²SCAN", "starting_structure": "a calculated one from the Alexandria database"}, "ground_state": {"method": "r²SCAN", "program": "dft", "energy_above_hull_meV_per_atom": 63, "magnetic_order": "ferromagnetic", "kind_of_order_is_decided_in_this_method": false}, "notes_on_the_results": {"notes": ["The plasma frequency is 5.27 eV along a, 3.38 along b and 2.72 along c, with a root mean square of 3.94.", "The resistivity times λ is 7.85 × 10⁻¹⁶ Ω m² along a, 17.6 along b and 32.7 along c, with a harmonic mean of 14.0.", "The mean plasma frequency is 3.02 eV for the majority spin and 2.53 eV for the minority spin, which add in squares. In these sums the two spins have 0.26 and 0.23 states per eV and atom, with root-mean-square velocities of 4.39 and 3.93 × 10⁵ m/s. With one relaxation time, the current's spin polarisation is 18%, in favour of the majority spin.", "The remaining notes are on the crystal's structure and ground state.", "The crystal lies 63 meV per atom above another structure of this formula, one from the Materials Project in space group Immm too but with its atoms arranged differently.", "The magnetic order is undecided, since the lowest states are too close to rank with confidence. DFT often gives a metal weak moments that the real one lacks, so this one's may not be real."]}, "run_times": {"this_property": ["r²SCAN single point with band energies, 5 runs (11 atoms, 720 k-points, spin-polarised): from 22 s (bands at 107 k-points) to 41 s (bands at 605 k-points) on 16 vCPUs (AMD EPYC), summing to 2.6 min.", "BoltzTraP2, band interpolation and Boltzmann transport, 3 runs (11 atoms, 19 bands): from 6 s (107 irreducible k-points) to 9 s (605 irreducible k-points) on 4 vCPUs (AMD EPYC), summing to 22 s.", "Together these used 44 vCPU-minutes."]}}